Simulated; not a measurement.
{"formula": "PaTeClO6", "space_group": "Imma", "property": "band gap", "method": {"name": "HSE06, without phonons or spin–orbit coupling, but for the values that name the coupling", "program": "dft", "known_error": "In our three tests on gaps that end in an empty f level, HSE06 without spin–orbit coupling lay 0 to 1.1 eV above the measured optical gap."}, "notes": ["The change that spin–orbit coupling makes to the gap is from HSE06 made self-consistent with it.", "Coordinates of k are in the reciprocal axes of the conventional cell.", "The remaining notes are on the crystal's structure and ground state.", "Few compounds of Pa have been made, so a missing competing phase is likelier than usual."], "values": {"band_gap_eV": 3.46, "gap_type": "direct", "valence_top_at": "zone-boundary point k = (0, 0, 1)", "conduction_bottom_at": "zone-boundary point k = (0, 0, 1)", "least_direct_gap_eV": 3.46, "band_gap_with_spin_orbit_eV": 3.52, "least_direct_gap_with_spin_orbit_eV": 3.52}, "structure": {"cell": {"a": 7.229, "b": 8.684, "c": 10.422}, "sites": [["Pa", "4a", 0, 0, 0], ["Te", "4c", 0.25, 0.25, 0.25], ["Cl", "4e", 0, 0.25, 0.7407], ["O", "4e", 0, 0.25, 0.3156], ["O", "4e", 0, 0.25, 0.9028], ["O", "16j", 0.1946, 0.0951, 0.1253]], "relaxed_in": "r²SCAN", "starting_structure": "a calculated one from the Alexandria database"}, "ground_state": {"method": "r²SCAN", "program": "dft", "energy_above_hull_meV_per_atom": 90, "band_gap_eV": 2.36, "band_gap_with_spin_orbit_eV": 2.41, "magnetic_order": "none"}, "run_times": {"this_property": ["HSE06 single point with band energies (18 atoms, 45 k-points, bands at 5 k-points): 3.0 min on 16 vCPUs (Intel Xeon).", "HSE06 single point (18 atoms, 16 k-points): 18 s on 16 vCPUs (AMD EPYC).", "HSE06+SOC single point (18 atoms, 16 k-points): 6.4 min on 16 vCPUs (Intel Xeon).", "Together these used 2.6 vCPU-hours."]}}